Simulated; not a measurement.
{"formula": "Sc2Te3", "space_group": "P-31c", "property": "band gap under pressure", "method": {"name": "r²SCAN+rVV10, from cells of slightly less and more volume with the shape and atoms relaxed, at 0 K", "program": "dft", "known_error": "In our tests of r²SCAN on nine mostly stiff crystals without moments, the gap's dE/d ln V was on average 1.0 eV from the measured one and its dE/dP 7 meV per GPa, though a soft crystal's error per GPa can be many times that."}, "notes": ["The remaining notes are on the crystal's structure and ground state.", "The ground state's band edges weren't searched for again with spin–orbit coupling, so its gap with that may be too wide. The ground state's two gaps alone don't show whether spin–orbit coupling has inverted the bands.", "With spin–orbit coupling a gap in r²SCAN+rVV10 is usually too narrow, unless the bands are inverted, so it needn't be nearer the real one than the gap without."], "caution": "Some of these results are doubtful; see the notes after them.", "values": {"gap_slope_with_pressure_meV_per_GPa": -77.4, "gap_slope_with_log_volume_eV": 3.25, "least_direct_gap_slope_with_log_volume_eV": 3.31, "hydrostatic_bulk_modulus_GPa": 42.0}, "structure": {"cell": {"a": 7.139, "c": 13.571}, "sites": [["Sc", "2b", 0, 0, 0], ["Sc", "2c", "1/3", "2/3", 0.25], ["Sc", "4f", "1/3", "2/3", 0.5077], ["Te", "12i", 0.0058, 0.3346, 0.1251]], "relaxed_in": "r²SCAN+rVV10", "starting_structure": "a calculated one from the Open Quantum Materials Database"}, "ground_state": {"method": "r²SCAN+rVV10", "program": "dft", "energy_above_hull_meV_per_atom": 0, "band_gap_eV": 0.47, "band_gap_with_spin_orbit_eV": 0.17, "magnetic_order": "none"}, "notes_on_the_results": {"notes": ["With 2% less and more volume (steps of 0.02 in ln V), and the shape and atoms relaxed, the pressure changes by +0.88 and −0.80 GPa, which is a bulk modulus of 42.0 GPa. Each 1% of volume changes a by 0.34% and c by 0.33%.", "The r²SCAN+rVV10 gap changes by −66 meV when squeezed and by +64 meV when stretched, so dE/d ln V is 3.25 eV and dE/dP is −77.4 meV per GPa.", "The least direct gap changes by −68 meV when squeezed and by +65 meV when stretched, so its dE/d ln V is 3.31 eV and its dE/dP is −78.9 meV per GPa.", "Spin–orbit coupling more than halves the gap in r²SCAN+rVV10, so these values, which leave it out, may be far off.", "The remaining notes are on the crystal's structure and ground state.", "In r²SCAN+rVV10, a gap as narrow as this crystal's is often half the real one, or less."]}, "run_times": {"this_property": ["r²SCAN+rVV10 relaxation in a fixed cell, 5 runs (20 atoms, 75 k-points): from 12 s (1 step) to 19 s (3 steps) on 16 vCPUs (AMD EPYC), summing to 78 s.", "r²SCAN+rVV10 single point with band energies, 3 runs (20 atoms, 48 k-points, bands at 20 k-points): 12 to 13 s each on 16 vCPUs (AMD EPYC), summing to 38 s.", "Together these used 31 vCPU-minutes."]}}